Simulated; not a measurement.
{"formula": "Al3O3N", "space_group": "R-3m", "property": "point defect", "of": {"defect": "Si on Al's site", "site": ["Al", "9d", 0.5, 0, 0.5]}, "method": {"name": "r²SCAN supercell at one k-point, searched from several starting structures in PBEsol, relaxed in VASP, given its energies by single points in our DFT code, corrected for its size, and set against HSE06's band edges", "program": "VASP 6.6.1 for the supercells' structures, with our DFT code for their energies, our DFT code for the band edges and the permittivity, and pydefect 0.10.1 for the correction", "known_error": "Twenty donors' levels were 0.15 eV from measured ones on average, but the seven deeper than 0.1 eV were 0.4 off and the worst 1.4; formation energies were 0.5 eV off for Schottky and Frenkel pairs, nearly all in halides, and a like calculation of neutral oxygen vacancies was 0.8 eV off. All those tests but the oxygen vacancies' had VASP's energies for the supercells, and not our DFT code's. The cells weren't relaxed again in our DFT code, which would usually change the energies only slightly."}, "notes": ["The remaining notes are on the crystal's structure and ground state.", "The gap in r²SCAN is typically 20 to 30% too narrow, by our tests."], "caution": "Some of these results are doubtful; see the notes after them.", "values": {"host_band_gap_eV": 5.85, "stable_charges": [1, -1], "further_charges_may_be_stable": true, "transition_levels": [{"charges": "+1/-1", "above_valence_band_eV": 5.64, "below_conduction_band_eV": 0.22}], "formation_energy_with_fermi_level_at_valence_band_top_eV": {"+1": -2.4, "-1": 8.87}, "formation_energy_with_fermi_level_in_mid_gap_eV": 0.52, "growth_for_these_energies": {"favours_the_defect": "most", "chemical_potentials_from_elements_at_0_K_eV": {"Si": 0.0, "Al": -1.02}, "in_equilibrium_with": ["the phases into which the crystal would decompose, in its place", "elemental Si", "solid AlN from the Materials Project", "solid Si₃N₄ from the Materials Project"]}}, "structure": {"cell": {"a": 5.617, "c": 13.954}, "sites": [["Al", "3a", 0, 0, 0], ["Al", "6c", 0, 0, 0.3675], ["Al", "9d", 0.5, 0, 0.5], ["O", "18h", 0.1579, 0.8421, 0.0826], ["N", "6c", 0, 0, 0.2376]], "relaxed_in": "r²SCAN", "starting_structure": "a calculated one from the Materials Project"}, "ground_state": {"method": "r²SCAN", "program": "our DFT code", "energy_above_hull_meV_per_atom": 57, "magnetic_order": "none"}, "notes_on_the_results": {"notes": ["Charges from +1 to −1 were calculated, in a supercell of 84 atoms whose images lie 9.8 Å apart. There, at one mean-value k-point, away from Γ, VASP relaxed 14 defect structures with PBEsol, and then, with r²SCAN, the best at each charge that the defect held. A relaxation stops, often at its first step in the second functional, once it is predicted to gain under 4 meV more in the first or 8 meV in the second, and that gain is counted. One that runs out of steps may have up to 50 meV left. The size correction (after Kumagai and Oba) uses a static permittivity of 9.6 to 10.2 by axis. Of three sites it is on the one that is lowest at a charge of +1, by 0.21 and 1.17 eV in PBEsol. Its other charges were started only there, and on another site its levels may differ.", "Aligned by the mean electrostatic potential, HSE06's valence-band top lies 0.78 eV below r²SCAN's, and its conduction-band bottom 0.06 eV above r²SCAN's, whose gap is 5.01 eV with the supercell's settings. Unless it is said below, a deep level stays put while those edges move, so its depth changes by that edge's shift.", "The formation energies and levels are from single points in our DFT code with r²SCAN, at the same k-point, on the structures that VASP relaxed: the perfect cell's and the defect's at charges of +1 and −1. The elements' energies are our DFT code's too, as the chemical potentials are. The structures, the spins, the orbitals that decide which states count and the trapped electron's binding are VASP's. So are r²SCAN's own gap and band edges above.", "The level (+1/−1) is where those two charges cross, but the charge 0 may be stable between them, since the search for a trapped electron found only one that has at most a quarter of its orbital on any one atom, and whose depth this method can't give. The charge of −1 may not be stable at all, since the state at a charge of 0 may lie lower.", "At a charge of +1, it has 2 N at 1.80 Å and 4 O at 1.89 Å, where Al had 2 N at 1.90 Å and 4 O at 1.97 Å. At a charge of −1, it has 1 O at 1.71 Å and 2 N at 1.80 to 1.85 Å, where Al had 2 N at 1.90 Å and 4 O at 1.97 Å (of which 3 O are now 2.23 to 2.79 Å away), and lies 0.7 Å off the site, and one O atom has moved 1.3 Å off its site.", "These energies put the crystal 57 meV per atom above its competing phases of other formulas, so it is taken as level with them, which narrows the chemical potentials' range or fixes them.", "These further numbers aren't settled. At a charge of 0 the search for a trapped electron found one that is bound by 0.38 eV, but only 15% of it lies on its leading atom. The distortion that traps the electron costs 2.04 eV, so that its light would peak at 3.44 eV.", "N₂ and O₂ are taken as no richer than at 1000 K and 1 bar, and all else is at 0 K. With the Fermi level less than 2.40 eV above the valence-band top its energy is below zero, so it would form until it had pushed the Fermi level back. No growth is in equilibrium with so unstable a crystal. Its own atoms' chemical potentials are on average 0.06 eV higher than those that are used, and one element's may be many times that, which would shift the formation energies, but not the levels.", "Only the nearest neighbours are listed, so longer bonds may be left out. HSE06 often makes so wide a gap too narrow, by a few tenths of an eV or, in the widest, by over 2 eV, so levels may lie further from one edge or both than is given, and one just inside the true gap may be missed. The edges' error also passes into the formation energies of charged states, and of those with a shallow or localised carrier.", "Another form of this crystal is 4 meV per atom lower, so this one may be unstable to a distortion that this supercell can't hold."]}, "run_times": {"this_property": ["Our DFT code, r²SCAN single point (14 atoms, 4×4×4 k-mesh): 5 s on 4 vCPUs (AMD EPYC).", "Our DFT code, HSE06 single point (14 atoms, 50 k-points): 9 s on 16 vCPUs (AMD EPYC).", "Our DFT code, r²SCAN single point with band energies (14 atoms, 5×5×5 k-mesh, bands at 4 k-points): 9 s on 4 vCPUs (AMD EPYC).", "Our DFT code, r²SCAN DFPT Γ-point phonons, permittivity and Born charges with their ground state (14 atoms, 4×4×4 k-mesh, further k-points of its own for the field's response): 13 s on 16 vCPUs (AMD EPYC).", "pydefect, finite-size charge corrections, 18 runs: 2 to 7 s each on 4 vCPUs, summing to 1.7 min.", "Our DFT code, r²SCAN single point, 3 runs (84 atoms, 1 k-point): from 16 s to 35 s (charged cell) on 4 vCPUs (Intel Xeon), summing to 81 s.", "Its runs, timed or not, include those on the perfect crystal, and any on an element, but not those behind its hull of competing phases."]}}